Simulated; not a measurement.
{"formula": "LaRu4Sb12", "space_group": "Im-3", "property": "the elastic constants, and the bulk, shear and Young's moduli", "method": {"name": "small strains, starting from the crystal as relaxed in r²SCAN", "program": "our DFT code", "run_in": "r²SCAN", "as_run": ["Our DFT code strained the relaxed crystal, in r²SCAN."], "in_general": "The cell is strained slightly along each independent direction, its atoms are relaxed, and the elastic constants are read from the stresses, in the ground state's own method and magnetic order. The moduli are Hill's means for a dense polycrystal at 0 K. They say how a perfect crystal gives at first, and nothing of when it yields or breaks. Our DFT code, VASP or ABINIT gives the forces and stresses, and our own scripts fit the constants to them. Outside our DFT code they also relax the atoms, and they correct VASP's stress for its cutoff."}, "notes": ["Our DFT code strained the relaxed crystal, in r²SCAN."], "structure": {"cell": {"a": 9.337}, "sites": [["La", "2a", 0, 0, 0], ["Ru", "8c", 0.25, 0.25, 0.25], ["Sb", "24g", 0, 0.1582, 0.3413]], "relaxed_in": "r²SCAN", "starting_structure": "a calculated one from the Materials Project"}, "values": {"bulk_modulus_in_GPa": 104, "shear_modulus_in_GPa": 57, "Young's_modulus_in_GPa": 144}, "notes_on_the_results": {"notes": ["Elastic constants in GPa (atoms relaxed under strains of about 2%): C₁₁ = 208, C₁₂ = 51.9, C₄₄ = 45.4.", "A polycrystal, by Hill's mean: bulk modulus 104 GPa, shear modulus 56.6 GPa, Young's modulus 144 GPa, Poisson's ratio 0.27."]}, "run_times": {"this_calculation": ["Our DFT code, r²SCAN relaxation in a fixed cell for the elastic constants, 2 runs (17 atoms, 9×9×9 k-mesh, 5 steps): 4.8 to 5.6 min each on 16 vCPUs (AMD EPYC)."]}}